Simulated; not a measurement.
{"formula": "PrSn3", "space_group": "Pm-3m", "property": "relaxed structure and formation energy", "method": {"name": "r²SCAN", "program": "our DFT code", "known_error": "On compounds of trivalent lanthanides with 4f in the core in our tests, it missed measured volumes by 1.5% and five formation enthalpies by 0.1 eV per atom on average. Its competing phases and elements may have used one too. Put on one zero, their energies agreed within 0.13 meV per atom in nine of ten, but about one magnetic run in fifty ended in another state."}, "notes": ["A learned potential took the relaxation's first steps, and DFT finished it. No distortion of lower symmetry was looked for, except any that an order of spins or orbitals brings, so the crystal may be unstable against one.", "The values with spin–orbit coupling rest on a further run, with no atom moved. All the others leave it out. The coupling's change in the states at the Fermi level is from a coarse mesh of k-points, which in our tests left it up to 0.06 per eV per atom off.", "The hull is built from a list of measured and predicted phases of these elements, in the same method. Most of those were relaxed by a learned potential and then loosely by DFT, which in a few left the potential's cell as it was.", "The states at the Fermi level are averaged over about 0.1 eV.", "The formation energy is relative to double hcp Pr and grey Sn.", "Our list of phases has no other structure of this formula, so none was compared.", "Pr is calculated as trivalent, with its 4f electrons held in the core, so their moment and levels are left out. Its PAW file is pslibrary's, regenerated with an added f projector that was set by agreement with VASP.", "Holding 4f in the core leaves false steps in formation energy from one lanthanide to the next. The energy above the hull mostly cancels these steps. r²SCAN puts grey tin, the reference for Sn, about 0.1 eV per atom too far below white tin, the metal (against the real difference in Mehl et al., arXiv:2010.07168). So a metal's formation energy can be about 0.1 eV too high for each Sn atom, as our fit to measured intermetallics also finds, with a wide scatter. That changes its energy above the hull only where elemental Sn is a competing phase. A frozen 4f shell overstates the lanthanides' contraction. In our r²SCAN tests against measured cells, insulators' volumes were typically 2% too large with Pr or Nd and 1 to 2% too small with Dy to Tm, against 0.5% too large with Y, La or Lu.", "Its values with spin–orbit coupling are our DFT code's without it, plus the changes that VASP finds in r²SCAN, since our DFT code can't add it with our PAW files that hold 4f electrons in the core."], "structure": {"cell": {"a": 4.78}, "sites": [["Pr", "1a", 0, 0, 0], ["Sn", "3c", 0, 0.5, 0.5]], "relaxed_in": "r²SCAN", "before_relaxation": {"source": "a measured one from the Crystallography Open Database", "space_group": "Pm-3m", "cell": {"a": 4.716}, "sites": [["Pr", "1a", 0, 0, 0], ["Sn", "3c", 0, 0.5, 0.5]]}}, "values": {"formation_energy_eV_per_atom": -0.487, "energy_above_hull_meV_per_atom": 42, "band_gap_eV": 0.0, "states_at_fermi_level_per_eV_per_atom": 0.64, "unenhanced_sommerfeld_coefficient_mJ_per_K2_per_mol_of_atoms": 1.5, "density_g_per_cm3": 7.56, "volume_Å3_per_atom": 27.3, "magnetic_order_without_4f_moments": "none", "formation_energy_with_spin_orbit_eV_per_atom": -0.486, "band_gap_with_spin_orbit_eV": 0.0, "states_at_fermi_level_with_spin_orbit_per_eV_per_atom": 0.65, "dimensions_of_bonding": 3, "is_polar": false, "nearest_neighbours_Å": {"Pr–Sn": 3.38}, "neighbours": {"Pr": "12 Sn at 3.38 Å [cuboctahedron]", "Sn": "4 Pr at 3.38 Å and 8 Sn at 3.38 Å [cuboctahedron]"}, "lowest_mixture_of_other_formulas": [{"formula": "Pr5Sn13", "space_group": "Immm", "share_of_atoms": 0.9, "formation_energy_eV_per_atom": -0.588, "structure_is_by_analogy": true}, {"formula": "Sn", "share_of_atoms": 0.1}], "energy_above_that_mixture_meV_per_atom": 42}, "measured": ["Measured at an unlisted temperature: a = 4.716 Å (Soviet Progress in Chemistry 54, 1, 1988; COD 1537948). The relaxed volume is 4.1% larger.", "The measured magnetic order is antiferromagnetic, of the first kind, down to 1.6 K, by Mössbauer spectroscopy, on a powder (Shenoy et al., Journal of Applied Physics, 1970). The calculation holds the 4f electrons of Pr in the core, and so leaves out their moments.", "The measured Néel temperature is 8.6 K, by Mössbauer spectroscopy and susceptibility, on a powder (Shenoy et al., Journal of Applied Physics, 1970). The calculation holds the 4f electrons of Pr in the core, and so leaves out their moments.", "A real order can be non-collinear, or repeat over a longer distance than any of the few arrangements that are calculated.", "Measured: formation enthalpy -55.94 kcal/mol, or -0.6064 eV/atom (AuCu3 type, 298 K, DTA).", "Measured: formation enthalpy -55.94 kcal/mol (AuCu3 type, 298 K, DTA).", "Measured: volume 26.37 Å³/atom (diffraction).", "Measured: volume 26.22 Å³/atom (diffraction)."], "notes_on_the_results": {"notes": ["The relaxed crystal is itself among the listed phases, one from the Materials Project, and the Materials Project or the COD lists a sample in its space group.", "No moments survive from a start with parallel spins."]}, "run_times": {"relaxation_and_ground_state": ["The learned potential PET-OMat, first guess at the structure, which DFT may not use (4 atoms): 8 s on 4 vCPUs (AMD EPYC).", "Our DFT code, r²SCAN single point, 3 runs (4 atoms): from 4 s (500 k-points, light settings) to 8 s (5×5×5 k-mesh, spin-polarised) on 4 vCPUs (AMD EPYC), summing to 17 s.", "Our DFT code, r²SCAN relaxation, 2 runs (4 atoms, 4 steps): 7 s (500 k-points) and 12 s (2,048 k-points) on 4 vCPUs (AMD EPYC).", "Our DFT code, r²SCAN single point with band energies (4 atoms, 500 k-points, bands at 85 k-points): 7 s on 4 vCPUs (AMD EPYC)."]}}